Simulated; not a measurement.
{"formula": "C12H9InO6", "space_group": "Pmc2_1", "property": "band gap under pressure", "method": {"name": "r²SCAN+rVV10, from cells of slightly less and more volume with the shape and atoms relaxed, at 0 K", "program": "dft", "known_error": "In our tests of r²SCAN on nine mostly stiff crystals without moments, the gap's dE/d ln V was on average 1.0 eV from the measured one and its dE/dP 7 meV per GPa, though a soft crystal's error per GPa can be many times that."}, "notes": ["Its molecules, chains or layers are only weakly bound to one another, so the modulus, and any slope per GPa, is rough.", "The remaining notes are on the crystal's structure and ground state.", "The gap in r²SCAN+rVV10 is typically 20 to 30% too narrow, by our tests."], "caution": "Some of these results are doubtful; see the notes after them.", "values": {"gap_slope_with_pressure_meV_per_GPa": -201, "gap_slope_with_log_volume_eV": 4.57, "least_direct_gap_slope_with_log_volume_eV": 4.55, "hydrostatic_bulk_modulus_GPa": 22.8}, "structure": {"cell": {"a": 12.344, "b": 6.898, "c": 6.262}, "sites": [["In", "2a", 0, 0.1541, -0.0048], ["H", "2a", 0, 0.2246, 0.4117], ["H", "4c", 0.0619, 0.461, 0.6204], ["H", "4c", 0.2279, 0.3156, 0.4267], ["H", "4c", 0.3978, 0.1286, 0.9865], ["H", "4c", 0.4006, 0.3761, 0.2403], ["C", "2b", 0.5, 0.2146, 0.7207], ["C", "2b", 0.5, 0.2879, 0.5066], ["C", "4c", 0.1984, 0.205, 0.831], ["C", "4c", 0.3038, 0.2249, 0.721], ["C", "4c", 0.3043, 0.2922, 0.5075], ["C", "4c", 0.3997, 0.1832, 0.824], ["C", "4c", 0.4002, 0.323, 0.4033], ["O", "2a", 0, 0.1084, 0.3265], ["O", "2a", 0, 0.4713, 0.0546], ["O", "4c", 0.1127, 0.2535, 0.7286], ["O", "4c", 0.1896, 0.1451, 0.0199]], "relaxed_in": "r²SCAN+rVV10", "starting_structure": "a measured one from the Crystallography Open Database"}, "ground_state": {"method": "r²SCAN+rVV10", "program": "dft", "energy_above_hull_meV_per_atom": 156, "band_gap_eV": 2.56, "magnetic_order": "none"}, "notes_on_the_results": {"notes": ["With 2% less and more volume (steps of 0.02 in ln V), and the shape and atoms relaxed, the pressure changes by +0.50 and −0.42 GPa, which is a bulk modulus of 22.8 GPa. Each 1% of volume changes a by 0.02%, b by 1.01% and c by −0.03%.", "The r²SCAN+rVV10 gap changes by −96 meV when squeezed and by +87 meV when stretched, so dE/d ln V is 4.57 eV and dE/dP is −200.5 meV per GPa.", "The least direct gap changes by −96 meV when squeezed and by +86 meV when stretched, so its dE/d ln V is 4.55 eV and its dE/dP is −199.6 meV per GPa.", "Its elastic constants didn't settle whether the structure is mechanically stable, and these results are for it with its symmetry kept.", "The remaining notes are on the crystal's structure and ground state.", "The crystal's relaxation moved far from the starting structure.", "Its cell's b ends 7% shorter than in the measured structure from which it began. The calculation leaves out thermal and zero-point expansion."]}, "run_times": {"this_property": ["r²SCAN+rVV10 relaxation in a fixed cell, 6 runs (56 atoms, 72 k-points): from 25 s (1 step) to 91 s (8 steps) on 16 vCPUs (AMD EPYC), summing to 6.2 min.", "r²SCAN+rVV10 single point with band energies, 3 runs (56 atoms, 18 k-points): from 18 s (bands at 28 k-points) to 20 s (bands at 33 k-points) on 16 vCPUs (AMD EPYC), summing to 57 s.", "Together these used 1.9 vCPU-hours."]}}